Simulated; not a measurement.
{"stack_from_the_bottom_up": "ZrN(001) | Ru(0001)", "subject": "The electrical resistance and the adhesion of a clean, sharp join of two conductors, as at the floor of a via in a chip's wiring.", "series": ["Sharp joins with ZrN(001) (what changes is the other conductor, and with it the match of the lattices)", "Sharp joins with Ru(0001) (what changes is the other conductor, and with it the match of the lattices)"], "method": {"structure": "Plane-wave PAW r²SCAN in our DFT code, at 0 K, with a smooth cutoff centred on 510 eV and no spin–orbit coupling. The slab has 55 atoms and 32 Å², with vacuum beyond it and a dipole correction. Its crystals share one plane lattice, at which each bulk was relaxed along the normal. Each lead's outer planes keep that bulk's spacing, and the upper ones move as one block. The rest was relaxed with 28 k-points in the plane and 0.2 eV of Gaussian smearing, without spin.", "search": "The learned potentials PET-MAD-XS and PET-MAD proposed forms, in 360 relaxations and short anneals. Those varied each crystal's translation and twin, and the number of each lead's atoms at its face (by whole formula units), which come from or go to its bulk. 2 of 2 independent searches ended within 0.01 J/m² of PET-MAD's lowest. r²SCAN relaxed 6 forms, and the lowest that kept both leads' crystals whole is given. The faces, their terminations and orientation, and the repeat were chosen, and not searched. The interfaces were kept sharp, so mixing and reaction weren't tried.", "resistance": "Landauer transmission at zero bias between two semi-infinite perfect crystals, from plane-wave PAW DFT in our DFT code, in r²SCAN, PBEsol and LAK (the meta-GGA of Lebeda, Aschebrock and Kümmel), all on one structure. The junction's potential comes from a slab of 115 atoms, with about 15 Å or more of each crystal, k-points that span 38 Å or more, a Gaussian smearing of 0.1 eV and no search for lower electronic states. Each crystal's potential comes from a bulk run of its own. The plane waves fade out smoothly around 510 eV in r²SCAN, 480 eV in PBEsol and 570 eV in LAK. The conductance per area, G, is averaged over the electrons' energies at 300 K, with the atoms at rest, and is summed over 156 inequivalent k-points in r²SCAN, on a fixed mesh of 22×14. With G₁ and G₂ the perfect crystals' ballistic conductances, the specific resistance is 1/G − (1/G₁ + 1/G₂)/2, a formula that takes the arriving electrons' directions to be randomised. 1 fΩ m² is 10⁻¹⁵ Ω m².", "adhesion": "The work of adhesion parts two materials. A bare lead is left with a perfect, pure face, for which any atoms come from or go to its bulk. Each half keeps the stack's plane lattice, and was shaken and relaxed by r²SCAN, with no search for reconstructions. The energies are single points with 54 k-points and 0.15 eV of smearing, extrapolated to none, each with a search for lower electronic states, which tries other magnetic orders in r²SCAN only. PBEsol and RPBE use r²SCAN's structures, scaled evenly to their own mean volume of the two leads."}, "checks_and_errors": {"resistance": "This method missed its lab check. On sharp joins of 27 pairs of elemental metals, the main method differed from the resistances measured in cold, mostly sputtered multilayers by a factor of 1.8 on average, with 16 too high, and several off by over threefold. A magnet counted by a quarter of the sum of its two spins' resistances. Without the 4 pairs that mix most in those samples the mean factor was 1.6. Where two pairs' measurements differ by over 75%, it ordered them rightly 83% of the time. Through a layer of h-BN it was many orders of magnitude under the one measurement, whose transferred sheet may not have been in clean contact. We found no usable measurement for a conducting liner, a residue or a compound's join. As a second code, SIESTA with TBtrans repeated 88 of our smaller junctions in PBEsol, on the same structures and by the same formula. Of those, 53 had a liner or residue, and 81 were drawn at random. It gave no result on 2 more. It hadn't finished 2 more. Our DFT code's whole resistance differed from SIESTA's by a median 1.9%, and by at most 17%.", "adhesion": "Works of adhesion missed our lab check, on 12 similar pairs, nearly all with Cu. Clean cells at 0 K differed from the measurements, most of which were made hot, by 99% of their size on average (10 too high).", "our_tests_of_these_stacks": "In 12 stacks, longer leads with refined k-points moved the resistance by under 4%, but by 9% through graphene. In eight, denser k-points moved the work by under 1%. Relaxing 4 Å more of each lead moved the work by up to 3%, and the resistance by up to 4% in six joins and by 5, 9 and 21% through three crystalline films. In 12 joins drawn at random, a search of twice the effort from another seed found a form over 0.01 J/m² lower once, by 0.02 J/m². Another orientation can change both values far more. ", "limits": "A real join is often rough, mixed or contaminated. A small repeat has no widely spaced misfit dislocations, and fixes the crystals' orientation and strain."}, "layers_in_r²SCAN": {"lower ZrN": {"crystal": "rock salt", "surface_cells": 3, "principal_strains_in_the_plane_percent": [1.1, -0.9], "strain_along_the_normal_percent": 0.0}, "upper Ru": {"crystal": "hcp", "surface_cells": 5, "principal_strains_in_the_plane_percent": [0.9, -1.0], "strain_along_the_normal_percent": 0.0, "least_angle_between_its_closest_rows_of_metal_atoms_and_those_of_the_crystal_below_deg": 14}, "atoms_added_to_the_lower_and_the_upper_lead's_perfect_face": [0, 0]}, "resistance": {"by_method": {"r²SCAN": {"specific_resistance_fOhm_m2": 2.22, "conductance_per_fOhm_m2": 0.3345, "perfect_crystal's_ballistic_conductance_per_fOhm_m2": {"lower ZrN": 1.06, "upper Ru": 1.69}, "percent_of_channels_reflected": {"lower ZrN": 68.3, "upper Ru": 80.2}, "percent_that_must_reflect_for_want_of_a_channel_at_the_same_wavevector_of_this_cell": {"lower ZrN": 3.0, "upper Ru": 39.0}, "change_in_the_resistance_on_every_other_k_point_percent": -0.7}, "PBEsol": {"specific_resistance_fOhm_m2": 2.02, "conductance_per_fOhm_m2": 0.3582, "perfect_crystal's_ballistic_conductance_per_fOhm_m2": {"lower ZrN": 1.05, "upper Ru": 1.67}, "percent_of_channels_reflected": {"lower ZrN": 65.8, "upper Ru": 78.6}, "percent_that_must_reflect_for_want_of_a_channel_at_the_same_wavevector_of_this_cell": {"lower ZrN": 3.0, "upper Ru": 39.0}, "change_in_the_resistance_on_every_other_k_point_percent": -0.8}, "LAK": {"specific_resistance_fOhm_m2": 2.33, "conductance_per_fOhm_m2": 0.3232, "perfect_crystal's_ballistic_conductance_per_fOhm_m2": {"lower ZrN": 1.06, "upper Ru": 1.7}, "percent_of_channels_reflected": {"lower ZrN": 69.5, "upper Ru": 80.9}, "percent_that_must_reflect_for_want_of_a_channel_at_the_same_wavevector_of_this_cell": {"lower ZrN": 3.0, "upper Ru": 39.0}, "change_in_the_resistance_on_every_other_k_point_percent": -0.7}}, "range_across_methods_as_percent_of_their_mean": 14.2, "what_it_adds_to_a_via_of_10_by_10_nm_in_r²SCAN_ohm": 22.2, "specific_resistance_if_the_join_scattered_every_electron_at_random_from_r²SCAN's_leads_fOhm_m2": 0.77}, "adhesion": {"lower ZrN | upper Ru": {"work_of_adhesion_J_m2": {"r²SCAN": 2.49, "PBEsol": 2.48, "RPBE": 1.76}, "work_functions_of_the_parted_faces_in_r²SCAN_eV": {"lower half": 2.14, "upper half": 4.96}}}, "other_low_forms": [{"r²SCAN_energy_over_the_given_form_J_m2": 0.022, "r²SCAN_specific_resistance_fOhm_m2": 2.43}], "with_copper_for_comparison": {"ZrN(001) | Cu(111)": {"specific_resistance_fOhm_m2": {"r²SCAN": 1.94, "PBEsol": 1.82, "LAK": 1.97}, "work_of_adhesion_J_m2": {"r²SCAN": 1.6, "PBEsol": 1.58, "RPBE": 0.95}}, "Cu(111) | Ru(0001)": {"specific_resistance_fOhm_m2": {"r²SCAN": 1.05, "PBEsol": 1.06, "LAK": 1.04}, "work_of_adhesion_J_m2": {"r²SCAN": 3.33, "PBEsol": 3.56, "RPBE": 2.57}}}, "bonds_and_charges_in_r²SCAN": {"lower ZrN | upper Ru": {"spacing_of_the_two_first_layers_A": 2.46, "their_ranges_of_heights_A": [0.34, 0.48], "pairs_of_the_two_materials": {"N-Ru": {"shortest_A": 2.3, "within_2.59_A": {"per_nm2": 6.3, "mean_A": 2.32}}, "Zr-Ru": {"shortest_A": 2.54, "within_3.48_A": {"per_nm2": 34.8, "mean_A": 3.01}}}, "atoms_at_the_interface": {"lower ZrN": {"N": {"atoms": 3, "mean_bader_charge_e": -1.8}, "Zr": {"atoms": 3, "mean_bader_charge_e": 2.01}}, "upper Ru": {"Ru": {"atoms": 5, "mean_bader_charge_e": -0.2}}}}, "the leads' deeper relaxed planes": {"lower ZrN": {"N": {"atoms": 6, "mean_bader_charge_e": -1.96}, "Zr": {"atoms": 6, "mean_bader_charge_e": 2.01}}, "upper Ru": {"Ru": {"atoms": 10, "mean_bader_charge_e": 0.01}}}, "net_bader_charge_e_per_nm2": {"lower ZrN": 2.9, "upper Ru": -2.9}}, "structure": {"about": "The relaxed slab. Its first 12 atoms and its next 10 are perfect crystal, which the lower and the upper lead continue.", "cell_A": [[4.635, 0.0, 0.0], [-2.3175, 6.8198, 0.0], [0.0, 0.0, 34.0]], "atoms_A": [["N", 2.317, 0.0, 8.792], ["N", 0.0, 2.273, 8.792], ["N", 2.317, 4.547, 8.792], ["Zr", 0.0, 0.0, 8.792], ["Zr", 2.317, 2.273, 8.792], ["Zr", 0.0, 4.547, 8.792], ["N", 0.0, 0.0, 6.5], ["N", 2.317, 2.273, 6.5], ["N", 0.0, 4.547, 6.5], ["Zr", 2.317, 0.0, 6.5], ["Zr", 0.0, 2.273, 6.5], ["Zr", 2.317, 4.547, 6.5], ["Ru", -0.657, 5.43, 24.575], ["Ru", 1.66, 6.794, 24.575], ["Ru", 1.66, 1.338, 24.575], ["Ru", -0.657, 2.702, 24.575], ["Ru", 1.66, 4.066, 24.575], ["Ru", 2.426, 5.43, 26.707], ["Ru", 0.108, 6.794, 26.707], ["Ru", 0.108, 1.338, 26.707], ["Ru", 2.426, 2.702, 26.707], ["Ru", 0.108, 4.066, 26.707], ["N", 0.018, -0.002, 15.526], ["N", 2.335, 2.273, 15.644], ["N", 0.017, 4.539, 15.642], ["Zr", 2.306, -0.002, 15.868], ["Zr", 0.0, 2.272, 15.78], ["Zr", 2.318, 4.541, 15.78], ["N", 2.326, -0.003, 13.4], ["N", 0.009, 2.274, 13.421], ["N", 2.326, 4.542, 13.421], ["Zr", 0.007, -0.003, 13.375], ["Zr", 2.325, 2.265, 13.383], ["Zr", 0.007, 4.551, 13.381], ["N", 0.003, -0.001, 11.088], ["N", 2.321, 2.273, 11.108], ["N", 0.003, 4.544, 11.107], ["Zr", 2.321, -0.001, 11.059], ["Zr", 0.003, 2.272, 11.071], ["Zr", 2.321, 4.546, 11.071], ["Ru", 2.409, 5.506, 18.283], ["Ru", 0.099, 6.797, 18.401], ["Ru", 0.091, 1.264, 18.275], ["Ru", 2.396, 2.605, 17.924], ["Ru", 0.078, 4.177, 17.941], ["Ru", -0.668, 5.382, 20.338], ["Ru", 1.665, 6.797, 20.428], ["Ru", 1.648, 1.392, 20.335], ["Ru", -0.678, 2.727, 20.207], ["Ru", 1.639, 4.043, 20.212], ["Ru", 2.424, 5.404, 22.459], ["Ru", 0.093, 6.796, 22.452], ["Ru", 0.106, 1.367, 22.46], ["Ru", 2.438, 2.724, 22.434], ["Ru", 0.12, 4.047, 22.435]]}, "run_times": ["r²SCAN relaxation of a bulk crystal, in our DFT code (2 atoms): 6 s on 16 vCPUs (AMD EPYC).", "r²SCAN relaxation of a bulk crystal, in our DFT code (2 atoms): 8 s on 8 vCPUs (AMD EPYC).", "r²SCAN relaxation of the bulk crystals on their common plane lattice, in our DFT code (2 atoms): 37 s on 16 vCPUs (AMD EPYC).", "search for the stack's forms with the learned potentials PET-MAD-XS and PET-MAD, 2 runs (55 atoms): 268 to 340 s each on 16 vCPUs (AMD EPYC, Intel Xeon).", "r²SCAN relaxation of the stack, in our DFT code, 6 runs (53 to 55 atoms): 131 to 606 s each on 16 vCPUs (AMD EPYC, Intel Xeon).", "r²SCAN single point of a strained bulk crystal, in our DFT code (2 atoms): 22 s on 16 vCPUs (AMD EPYC).", "r²SCAN single point, in our DFT code, 4 runs (25 to 55 atoms): 197 to 1,111 s each on 16 vCPUs (AMD EPYC, Intel Xeon).", "r²SCAN relaxation of one of the parted halves, in our DFT code, 2 runs (25 to 30 atoms): 47 to 79 s each on 16 vCPUs (AMD EPYC, Intel Xeon).", "PBEsol relaxation of a bulk crystal, in our DFT code (2 atoms): 11 s on 16 vCPUs (Intel Xeon).", "PBEsol relaxation of a bulk crystal, in our DFT code (2 atoms): 10 s on 8 vCPUs (AMD EPYC).", "PBEsol single point, in our DFT code, 3 runs (25 to 55 atoms): 321 to 716 s each on 16 vCPUs (Intel Xeon).", "RPBE relaxation of a bulk crystal, in our DFT code (2 atoms): 16 s on 16 vCPUs (Intel Xeon).", "RPBE relaxation of a bulk crystal, in our DFT code (2 atoms): 10 s on 8 vCPUs (AMD EPYC).", "RPBE single point, in our DFT code, 3 runs (25 to 55 atoms): 114 to 461 s each on 16 vCPUs (AMD EPYC).", "r²SCAN transmission in our DFT code, 2 runs (115 atoms): 636 to 695 s each on 32 vCPUs (AMD EPYC, Intel Xeon).", "PBEsol transmission in our DFT code (115 atoms): 515 s on 32 vCPUs (AMD EPYC).", "LAK transmission in our DFT code (115 atoms): 583 s on 32 vCPUs (AMD EPYC)."]}